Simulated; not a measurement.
{"material": "amorphous SiO₂/largely crystalline HfO₂ with an oxide layer of 50% Na and 50% Nb", "family": "dipole layers between amorphous silica and largely crystalline hafnia", "design": {"dopant": "Na", "codopant": "Nb", "share": 50}, "added_cations_1e14_per_cm2": {"Na": 3.63, "Nb": 3.63}, "method": "Learned potentials made this structure. NEP89 quenched the two films, and PET-MAD relaxed them, and then, with every mass set to 25 u, melted the middle of the stack at 5000 K, held it at 3200 K for 4.5 ps, cooled it to 1400 K in 9 ps and then to 100 K, and relaxed it. r²SCAN at 500 eV (PAW, Γ point, dipole correction) then relaxed it for up to 12 steps, towards 0.12 eV/Å. Atoms tagged 0 stayed where the potentials put them, and those tagged 2 moved as one body. The undoped stacks' and crystalline oxides' values were calculated beforehand in the DFT code, with the same PAW files. A threshold shift is the vacuum step of a blank, which is the same stack with a layer of HfO₂, less this stack's.", "check_against_measurements": "This method missed its check: for six elements, differences between mean shifts were 0.32 V off, where 0.25 was allowed and predicting no change gives 0.44. That supports a large change's direction, and not its size. The other quantities are unchecked. No measured shift was compared for Na. No measured shift was compared for Nb.", "limits": "There is no silicon channel, gate metal or fixed charge, and the layer was put at the interface by hand. The potentials have no explicit long-range electrostatics. PET-MAD's energies favour large dipoles more than r²SCAN's do, so it probably exaggerates differences between layers. The slab's free faces can set its gap. The melt's height is fixed by an assumed volume for each oxide, which the added thickness mostly repeats.", "note": "This is one small glass. Its step scatters from glass to glass by 0.6 to 1.2 V, depending on the layer, so only the mean of many is a prediction. A state's shares are as the DFT code divides it among the atoms, and another division would give other shares.", "zero_of_the_shifts": "The blank only adds HfO₂ to HfO₂, which should shift nothing, yet its vacuum step lies 0.26 ± 0.05 V from that of the stack with no layer, for an unknown cause. So the zero of these shifts is unsure by about that much, and those from the blank were mostly more negative than the measured ones.", "threshold_shift_of_all_cells_V": {"mean": -1.181, "standard_error": 0.086, "cells": 126, "mean_from_the_stack_with_no_layer": -0.92}, "r2SCAN": {"vacuum_step_hafnia_less_silica_eV": -0.589, "slab_gap_eV": 3.408, "highest_filled_state_shares": {"O": 0.95, "Si": 0.04, "Hf": 0.0, "Na": 0.01, "Nb": 0.0}, "lowest_empty_state_shares": {"O": 0.34, "Si": 0.01, "Hf": 0.02, "Na": 0.0, "Nb": 0.63}, "threshold_shift_V": -1.265, "largest_force_left_eV_per_angstrom": 0.076, "dopants": {"Na": {"effective_coordination_number": 4.43, "oxygen_bond_angstrom": 2.418, "share_of_its_oxygens_on_Si": 0.65, "share_of_its_oxygens_on_Hf": 0.24}, "Nb": {"effective_coordination_number": 4.58, "oxygen_bond_angstrom": 1.922, "share_of_its_oxygens_on_Si": 0.29, "share_of_its_oxygens_on_Hf": 0.47}}, "Si_O_Si_bridges": 44, "oxygens_on_one_Si": 8, "O_O_bonds": 0}, "structure_from_the_learned_potentials": {"cell_angstrom": [10.5, 10.5, 29.0], "elements": "O O O O O O O O O O Si O O Si O Si O Si Si Si O O Si O Si Si O O O O O O O O O Si Si Si Si O O O O Si Si Si Si O O O O O O Si O Si Si Si O Si Si O O O Si O O O O O O O Hf O O Hf O O O Hf Hf O Hf O Hf Hf Hf Hf O Hf O O Hf O O O Hf Hf Hf O O O O O O O O O O O O Hf Hf O Hf Hf O O O Hf O O Hf O O O O O Hf O O O O O O Hf O O Hf O O O O Hf O O O Na Na Na Nb O Nb O O O O Nb O O Na Nb O O", "tags": "00000010100110011001011100111000000101111111001101010010101110101011111111121122221111221121212211222221111222121122121111112121212212212211222211111111111111111111", "positions_angstrom": [[5.554, 1.892, 6.232], [6.562, 4.452, 5.723], [10.26, 9.547, 7.669], [0.335, 1.472, 8.788], [4.855, 10.169, 7.596], [3.696, 0.195, 5.255], [9.141, 5.854, 12.22], [0.95, 10.071, 5.342], [2.641, 8.189, 10.514], [6.982, 8.707, 7.697], [5.445, 3.518, 6.526], [4.852, 5.38, 14.473], [4.414, 0.796, 11.581], [2.313, 3.588, 6.159], [0.058, 5.784, 7.934], [3.473, 7.143, 9.518], [2.248, 5.065, 12.476], [0.138, 5.9, 6.32], [1.889, 1.726, 8.391], [6.297, 5.864, 13.928], [4.656, 7.613, 8.501], [2.394, 6.58, 8.457], [4.244, 3.958, 15.02], [7.102, 5.351, 10.394], [2.177, 0.62, 5.715], [10.296, 10.442, 8.997], [6.845, 4.754, 12.871], [2.108, 1.967, 12.276], [8.603, 3.281, 11.386], [8.821, 9.131, 5.638], [3.919, 3.954, 6.068], [5.776, 3.847, 8.116], [0.394, 7.495, 5.97], [2.238, 0.575, 7.324], [6.264, 9.827, 5.456], [5.855, 0.19, 11.133], [7.304, 8.705, 6.083], [3.293, 1.913, 11.174], [1.088, 5.887, 9.123], [4.186, 2.752, 13.93], [8.864, 0.688, 9.693], [6.551, 9.334, 14.923], [8.433, 8.332, 13.107], [2.933, 4.776, 11.098], [7.601, 5.665, 6.166], [6.919, 4.729, 8.92], [8.112, 2.126, 10.136], [0.445, 8.012, 12.31], [7.612, 5.646, 7.788], [3.942, 5.935, 10.479], [9.173, 5.46, 5.719], [6.742, 1.49, 10.761], [2.057, 3.175, 7.707], [10.387, 9.056, 6.126], [0.476, 9.622, 10.193], [5.102, 0.3, 6.112], [6.883, 8.714, 13.452], [5.566, 8.991, 8.462], [1.608, 4.635, 10.018], [1.012, 8.223, 10.799], [7.957, 4.788, 11.706], [7.103, 7.134, 5.629], [6.039, 7.33, 13.237], [1.957, 2.213, 5.293], [9.652, 7.246, 13.02], [1.336, 4.87, 5.809], [5.76, 9.57, 9.958], [8.905, 3.181, 16.221], [3.841, 3.426, 10.973], [0.341, 6.963, 10.066], [2.778, 1.472, 9.697], [7.892, 3.287, 9.032], [4.691, 2.931, 18.202], [9.957, 6.506, 17.702], [8.408, 6.848, 20.079], [1.368, 7.175, 22.212], [7.352, 4.756, 17.841], [8.379, 4.277, 19.998], [8.368, 5.809, 23.688], [10.119, 4.51, 23.317], [4.871, 1.926, 22.215], [4.871, 5.806, 23.684], [10.102, 5.522, 19.625], [8.394, 1.526, 20.073], [1.392, 2.875, 18.467], [10.022, 0.14, 19.457], [6.617, 9.758, 23.314], [6.621, 4.513, 23.315], [0.133, 2.396, 14.042], [6.52, 0.49, 19.59], [6.617, 8.286, 21.922], [1.404, 4.379, 19.972], [1.368, 1.924, 22.216], [1.304, 6.894, 19.972], [1.367, 8.615, 23.737], [8.366, 0.556, 23.692], [4.835, 8.225, 18.537], [8.436, 3.006, 18.396], [10.116, 9.76, 23.315], [3.119, 3.035, 21.931], [10.119, 3.036, 21.929], [8.365, 8.615, 23.734], [4.872, 3.366, 23.742], [10.039, 1.514, 18.023], [3.281, 6.869, 18.201], [4.985, 6.915, 20.11], [2.959, 4.127, 18.058], [4.865, 0.556, 23.687], [10.119, 8.285, 21.925], [3.118, 8.287, 21.925], [1.169, 2.428, 16.336], [8.368, 7.174, 22.21], [3.15, 5.44, 19.617], [10.231, 4.042, 18.21], [4.868, 7.174, 22.21], [3.12, 4.51, 23.317], [1.31, 1.599, 20.05], [1.369, 5.805, 23.685], [8.112, 9.924, 18.662], [6.764, 5.68, 19.645], [1.299, 9.618, 19.818], [5.023, 4.438, 19.528], [1.584, 8.144, 18.37], [6.56, 7.215, 17.935], [8.369, 3.367, 23.742], [0.003, 9.298, 17.702], [10.116, 5.757, 21.73], [10.492, 10.258, 15.125], [8.369, 1.923, 22.217], [4.81, 1.677, 20.067], [1.368, 3.364, 23.745], [3.111, 0.508, 21.73], [8.196, 0.742, 16.077], [3.118, 5.759, 21.731], [10.114, 0.507, 21.732], [3.098, 0.265, 19.648], [4.868, 8.614, 23.738], [6.616, 0.508, 21.731], [8.074, 6.343, 16.881], [4.942, 9.631, 19.973], [1.365, 0.555, 23.689], [6.62, 5.758, 21.727], [6.621, 3.037, 21.928], [3.117, 9.761, 23.315], [6.596, 2.036, 18.239], [1.624, 7.853, 16.242], [2.63, 4.171, 15.176], [2.603, 6.442, 14.137], [4.966, 0.641, 14.345], [0.735, 5.061, 16.19], [2.197, 2.32, 14.256], [5.759, 9.962, 17.592], [7.411, 9.774, 16.718], [6.39, 9.902, 12.45], [3.123, 1.61, 18.155], [3.168, 9.362, 18.145], [2.693, 0.759, 14.816], [10.485, 8.615, 15.863], [7.403, 6.009, 15.076], [5.039, 3.457, 16.319], [0.35, 3.662, 11.989], [9.994, 1.817, 15.718], [10.208, 7.018, 14.533], [8.531, 8.294, 16.259]]}, "structure_after_r2SCAN": {"cell_angstrom": [10.5, 10.5, 29.0], "elements": "O O O O O O O O O O Si O O Si O Si O Si Si Si O O Si O Si Si O O O O O O O O O Si Si Si Si O O O O Si Si Si Si O O O O O O Si O Si Si Si O Si Si O O O Si O O O O O O O Hf O O Hf O O O Hf Hf O Hf O Hf Hf Hf Hf O Hf O O Hf O O O Hf Hf Hf O O O O O O O O O O O O Hf Hf O Hf Hf O O O Hf O O Hf O O O O O Hf O O O O O O Hf O O Hf O O O O Hf O O O Na Na Na Nb O Nb O O O O Nb O O Na Nb O O", "tags": "00000010100110011001011100111000000101111111001101010010101110101011111111121122221111221121212211222221111222121122121111112121212212212211222211111111111111111111", "positions_angstrom": [[5.554, 1.892, 6.232], [6.562, 4.452, 5.723], [10.26, 9.547, 7.669], [0.335, 1.472, 8.788], [4.855, 10.169, 7.596], [3.696, 0.195, 5.255], [9.232, 5.744, 12.13], [0.95, 10.071, 5.342], [2.663, 8.193, 10.473], [6.982, 8.707, 7.697], [5.445, 3.518, 6.526], [5.004, 5.14, 14.492], [4.472, 0.746, 11.512], [2.313, 3.588, 6.159], [0.058, 5.784, 7.934], [3.482, 7.122, 9.508], [2.302, 5.01, 12.49], [0.138, 5.9, 6.32], [1.889, 1.726, 8.391], [6.416, 5.66, 13.896], [4.656, 7.613, 8.501], [2.416, 6.544, 8.44], [4.423, 3.674, 14.955], [7.152, 5.321, 10.392], [2.177, 0.62, 5.715], [10.296, 10.442, 8.997], [6.955, 4.566, 12.823], [2.182, 1.876, 12.243], [8.708, 3.204, 11.315], [8.821, 9.131, 5.638], [3.919, 3.954, 6.068], [5.776, 3.847, 8.116], [0.394, 7.495, 5.97], [2.238, 0.575, 7.324], [6.264, 9.827, 5.456], [5.914, 0.119, 11.146], [7.304, 8.705, 6.083], [3.358, 1.875, 11.141], [1.101, 5.88, 9.117], [4.343, 2.532, 13.809], [8.858, 0.648, 9.632], [6.662, 9.056, 14.885], [8.482, 8.184, 12.996], [2.957, 4.748, 11.093], [7.601, 5.665, 6.166], [6.919, 4.729, 8.92], [8.137, 2.081, 10.113], [0.488, 7.967, 12.271], [7.612, 5.646, 7.788], [3.953, 5.917, 10.471], [9.173, 5.46, 5.719], [6.829, 1.414, 10.83], [2.057, 3.175, 7.707], [10.387, 9.056, 6.126], [0.498, 9.641, 10.192], [5.102, 0.3, 6.112], [6.937, 8.517, 13.382], [5.566, 8.991, 8.462], [1.615, 4.64, 10.03], [1.042, 8.234, 10.771], [8.044, 4.693, 11.648], [7.103, 7.134, 5.629], [6.118, 7.113, 13.19], [1.957, 2.213, 5.293], [9.728, 7.128, 12.93], [1.336, 4.87, 5.809], [5.825, 9.533, 9.949], [9.087, 2.841, 16.12], [3.872, 3.403, 10.94], [0.361, 6.997, 10.01], [2.805, 1.459, 9.67], [7.86, 3.244, 9.02], [4.888, 2.483, 18.089], [10.18, 6.138, 17.635], [8.611, 6.386, 19.975], [1.576, 6.676, 22.114], [7.596, 4.375, 17.738], [8.57, 3.817, 19.901], [8.576, 5.31, 23.59], [10.326, 4.011, 23.218], [5.078, 1.427, 22.117], [5.078, 5.308, 23.586], [10.306, 5.074, 19.535], [8.604, 1.079, 19.971], [1.591, 2.439, 18.356], [10.253, -0.266, 19.349], [6.824, 9.26, 23.216], [6.829, 4.014, 23.217], [0.264, 2.063, 13.961], [6.717, 0.05, 19.499], [6.824, 7.787, 21.824], [1.617, 3.898, 19.876], [1.575, 1.425, 22.118], [1.511, 6.416, 19.875], [1.575, 8.116, 23.639], [8.574, 0.058, 23.593], [5.021, 7.779, 18.454], [8.63, 2.593, 18.288], [10.324, 9.262, 23.217], [3.327, 2.537, 21.832], [10.326, 2.537, 21.83], [8.573, 8.117, 23.636], [5.079, 2.867, 23.643], [10.239, 1.112, 17.887], [3.463, 6.42, 18.097], [5.169, 6.44, 20.008], [3.166, 3.679, 17.956], [5.072, 0.058, 23.588], [10.326, 7.787, 21.827], [3.326, 7.788, 21.826], [1.374, 2.056, 16.199], [8.575, 6.675, 22.111], [3.354, 4.982, 19.511], [10.438, 3.63, 18.108], [5.075, 6.676, 22.112], [3.327, 4.011, 23.219], [1.485, 1.122, 19.921], [1.577, 5.306, 23.587], [8.322, 9.53, 18.544], [6.958, 5.231, 19.547], [1.498, 9.139, 19.74], [5.236, 3.978, 19.404], [1.756, 7.687, 18.277], [6.756, 6.804, 17.873], [8.577, 2.868, 23.643], [0.22, 8.932, 17.624], [10.323, 5.258, 21.631], [10.723, 9.929, 15.032], [8.576, 1.425, 22.118], [5.011, 1.213, 19.953], [1.575, 2.865, 23.646], [3.318, 0.009, 21.632], [8.366, 0.41, 15.96], [3.326, 5.26, 21.632], [10.322, 0.009, 21.633], [3.291, -0.199, 19.541], [5.075, 8.116, 23.64], [6.823, 0.01, 21.632], [8.279, 6.005, 16.82], [5.141, 9.163, 19.895], [1.573, 0.057, 23.591], [6.828, 5.259, 21.629], [6.829, 2.538, 21.829], [3.324, 9.263, 23.217], [6.802, 1.608, 18.134], [1.786, 7.441, 16.127], [2.815, 3.874, 15.151], [2.825, 6.246, 14.223], [5.206, 0.483, 14.331], [0.939, 4.713, 16.15], [2.361, 2.038, 14.242], [5.94, 9.556, 17.546], [7.588, 9.444, 16.643], [6.396, 9.753, 12.447], [3.32, 1.161, 18.053], [3.35, 8.906, 18.052], [2.952, 0.469, 14.664], [10.676, 8.297, 15.782], [7.544, 5.793, 15.018], [5.232, 3.071, 16.209], [0.437, 3.534, 12.078], [10.141, 1.461, 15.612], [10.277, 6.808, 14.418], [8.72, 7.976, 16.214]]}, "run_times": ["melt and quench of 2 cells with the learned potential PET-MAD, 64 runs (164 atoms): 2,143 to 8,063 s each on 4 vCPUs (AMD EPYC, Intel Xeon).", "r²SCAN relaxation, 127 runs (164 atoms): 98 to 1,112 s each on 16 vCPUs (AMD EPYC, Intel Xeon).", "HSE06 single point, 3 runs (164 atoms): 463 to 929 s each on 16 vCPUs (AMD EPYC, Intel Xeon)."]}